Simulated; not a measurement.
{"formula": "SrMoO4", "space_group": "I4_1/a", "property": "point defect", "of": {"defect": "La on Sr's site"}, "method": {"name": "HSE06 supercell at one k-point, with the atoms held where r²SCAN left them after a search in PBEsol, and corrected for its size", "program": "VASP 6.6.1, with our DFT code for the band gap and the permittivities, and pydefect 0.10.1 for the correction", "known_error": "Twenty donors' levels were 0.13 eV from measured ones on average, but the eight deeper than 0.1 eV were 0.3 off and the worst 1.2."}, "notes": ["Charges from +1 to −1 were calculated, in a supercell of 60 atoms whose images lie 10.4 Å apart. There, at one mean-value k-point, away from Γ, VASP relaxed eight defect structures with PBEsol, and then, with r²SCAN, the best at each charge that the defect held. A relaxation stops, often at its first step in the second functional, once it is predicted to gain under 4 meV more in the first or 8 meV in the second, and that gain is counted. One that runs out of steps may have up to 50 meV left. The size correction (after Kumagai and Oba) uses a static permittivity of 7.9 to 9.9 by axis.", "Where La has a partly filled d or f shell, its levels are less sure, since its structures and spins are r²SCAN's, and a hybrid too can misplace such a shell.", "Only the nearest neighbours are listed, so longer bonds may be left out.", "In such a compound of Mo, HSE06's gap may be too wide as well as too narrow, and the levels' depths err with it.", "The remaining notes are on the crystal's structure and ground state.", "In a wide-gap oxide of Ti, V, Nb, Ta, Mo or W, the gap in r²SCAN is typically 0 to 15% below the measured edge of absorption, by our tests."], "caution": "Some of these results are doubtful; see the notes after them.", "values": {"host_band_gap_eV": 5.25, "stable_charges": [1, 0], "further_charges_may_be_stable": true, "transition_levels": [{"charges": "+1/0", "above_valence_band_eV": null, "below_conduction_band_eV": null}]}, "structure": {"origin_choice": 2, "cell": {"a": 5.411, "c": 11.984}, "sites": [["Sr", "4a", 0, 0.25, 0.125], ["Mo", "4b", 0, 0.25, 0.625], ["O", "16f", 0.1379, 0.0137, 0.7065]], "relaxed_in": "r²SCAN", "starting_structure": "a measured one from the Crystallography Open Database"}, "ground_state": {"method": "r²SCAN", "program": "our DFT code", "energy_above_hull_meV_per_atom": 0, "magnetic_order": "none"}, "notes_on_the_results": {"notes": ["VASP then ran HSE06 on two of the defect's structures and on the perfect cell, with the atoms held. Those are the states that were stable in r²SCAN or might become so, and the hybrid hasn't tested any other charge. The valence-band top is the perfect cell's highest level, moved by r²SCAN's step from its k-point to the true top, and the gap of 5.2 eV is HSE06's by our DFT code.", "As the Fermi level rises through the gap, the defect's charge goes from +1 to 0. (+1/0) isn't settled: at a charge of 0, the study in r²SCAN, with self-interaction taken out, traps its electron, and the hybrid binds it less than that study does, and by under 0.6 eV if at all, on a structure from that study. It isn't known whether the defect can turn negative.", "Counting from the valence-band top, the study from r²SCAN's energies, in the same gap, has (+1/0) at 4.01 eV. That study's energy at a charge of 0 isn't plain r²SCAN's, whose self-interaction tends to spread a carrier. The trapped electron's energy is taken from its orbital, as calculated in the same structure without that carrier.", "At a charge of +1, it has 8 O at 2.52 Å, where Sr had 8 O at 2.58 to 2.61 Å.", "With self-interaction taken out, the study in r²SCAN traps an electron 1.23 eV from the conduction-band bottom, at a charge of 0. Methods can differ by half an eV or more on such a carrier, even on one structure.", "These further numbers aren't settled. A state at a charge of 0 isn't counted, since a carrier is bound less than in r²SCAN with its self-interaction taken out. If it is counted, then by HSE06's own states, at +1 and 0, (+1/0) lies 0.58 eV below the conduction-band bottom.", "No starting structure put a second electron into the first one's distortion, so a state with two may lie lower than any here, which would deepen its level or add one.", "The remaining notes are on the crystal's structure and ground state.", "Learned potentials relaxed some other structures of this formula and put them higher, and DFT didn't calculate them, so one may still be lower."]}, "run_times": {"this_property": ["Our DFT code, r²SCAN single point (12 atoms, 75 k-points): 3 s on 4 vCPUs (AMD EPYC).", "Our DFT code, HSE06 single point with band energies (12 atoms, 32 k-points, bands at 1 k-point): 15 s on 16 vCPUs (AMD EPYC).", "Our DFT code, r²SCAN single point with band energies (12 atoms, 128 k-points, bands at 4 k-points): 11 s on 4 vCPUs (AMD EPYC).", "Our DFT code, r²SCAN DFPT Γ-point phonons, permittivity and Born charges with their ground state (12 atoms, 75 k-points, 75-point k-mesh for the density and further k-points of its own for the field's response): 11 s on 16 vCPUs (AMD EPYC).", "pydefect, finite-size charge corrections, 13 runs: 2 s each on 4 vCPUs, summing to 26 s.", "Its runs, timed or not, include those on the perfect crystal, and the semilocal search for the defect's structures."]}}